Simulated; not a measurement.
{"material": "amorphous Hf₀.₈Mg₀.₂O₁.₁N₀.₄₇ on 4H-SiC", "family": "amorphous insulators on GaN and silicon carbide", "design": {"channel": "4H-SiC", "host": "Hf", "guest": "Mg", "share": 0.2, "nitrogen": 0.3}, "what": "one periodic stack of amorphous Hf₀.₈Mg₀.₂O₁.₁N₀.₄₇ and 4H-SiC(0001), with two interfaces", "formula": "Hf32Mg8C120H24N22O51Si120", "method": "Quenched from the melt with the learned potential PET-MAD, and partly relaxed in r²SCAN with the channel's inner planes held. The barriers use this stack's line-up, HSE06 edges for the channel, and dielectric-dependent PBE0 edges for the vibrating glass. The channel is two mirrored halves, whose backs are capped with hydrogen and face each other across a gap.", "check_against_measurements": {"summary": "Barriers for holes were compared with 18 photoemission values from three groups, mostly of simple oxides on GaN. A change of insulator within one group's values was 0.63 eV off, against 1.03 eV for predicting no change, but among the metal oxides alone it was hardly better than predicting no change. Barriers for electrons failed the same check (1.6 eV off, no better than no change), and oxynitrides, the interface's own dipole and the other properties are unchecked.", "properties": {"barrier for holes": {"bar": "missed, with an error in a change of 0.63 eV, where 0.5 was allowed and predicting no change gives 1.03", "least_change_taken_as_resolved": "0.65 eV"}}, "failed": {"barrier for electrons": "an error in a change of 1.63 eV, against a bar of 0.50 and 1.60 for predicting no change"}}, "known_limit": "Against 12 measured cases on GaN and SiC, ten of this method's conduction edges were within about 0.8 eV, as often high as low. MgO's was about 3 eV too low, and that of an oxide of Al and Ti 1.5 eV too high. So a change in the barrier for electrons between insulators was no better than predicting none.", "caveats": ["By our own rule, a cell is partly crystallised if its cations' strongest Bragg peak is over half a perfect crystal's. Glassy ones have 0.15 to 0.4 of it, and some lie between.", "The hybrid's gaps of these glasses can miss those of real films by about 2 eV either way. Silica's is 9.9 eV against a measured 8.9 (Afanas'ev and Stesmans, 2000), and MgO's barriers on GaN are 2.3 eV for holes and 0.1 for electrons, against a measured 1.2 and 2.8 (Supardan and colleagues, 2019)."], "against_photoemission": "This very pair wasn't compared. In the check's HfO₂ on 4H-SiC, the insulator's conduction edge over the channel's valence edge is 0.23 eV above one group's measured value, and the barrier for holes is 0.57 eV above one group's measured value. Nitrogen moves the valence edge, and this design may miss by another amount.", "quench_ps": 13.8, "partly_crystallised": false, "strongest_bragg_peak_of_the_cations": 0.492, "barriers_ev": {"electrons": 0.434, "holes": 0.91}, "r2scan_gap_at_one_k_point_ev": 2.523, "largest_force_left_ev_angstrom": 0.051, "structure_from_learned_potential": {"lattice_angstrom": [[9.228, 5.328, 0.0], [-9.228, 5.328, 0.0], [0.0, 0.0, 43.655]], "sites_fractional": [["Si", 0.9939, 0.4961, 0.6282], ["Si", 0.1608, 0.8352, 0.6278], ["Si", 0.9942, 0.9985, 0.6267], ["Si", 0.1675, 0.3346, 0.6298], ["Si", 0.3294, 0.6658, 0.6281], ["Si", 0.3287, 0.1661, 0.625], ["Si", 0.4987, 0.5001, 0.628], ["Si", 0.663, 0.8316, 0.6294], ["Si", 0.4967, 0.9972, 0.6249], ["Si", 0.6589, 0.3268, 0.6271], ["Si", 0.8291, 0.6671, 0.6275], ["Si", 0.8304, 0.1651, 0.628], ["C", 0.1609, 0.6657, 0.6147], ["C", 0.3291, 0.9985, 0.6127], ["C", 0.1621, 0.1662, 0.6133], ["C", 0.3323, 0.5002, 0.614], ["C", 0.4971, 0.8304, 0.6131], ["C", 0.4966, 0.3331, 0.6129], ["C", 0.6634, 0.6661, 0.6137], ["C", 0.8285, 0.9984, 0.6135], ["C", 0.6647, 0.1648, 0.6126], ["C", 0.828, 0.4973, 0.6143], ["C", 0.9955, 0.8326, 0.6128], ["C", 0.999, 0.3328, 0.6144], ["Si", 0.1655, 0.6663, 0.5705], ["Si", 0.3322, 0.9994, 0.5695], ["Si", 0.1656, 0.1669, 0.5699], ["Si", 0.3332, 0.5, 0.5704], ["Si", 0.4999, 0.8324, 0.57], ["Si", 0.4996, 0.3338, 0.5697], ["Si", 0.6659, 0.6668, 0.5703], ["Si", 0.8321, 0.9995, 0.5702], ["Si", 0.6669, 0.1665, 0.5696], ["Si", 0.8325, 0.4995, 0.5703], ["Si", 0.9992, 0.8331, 0.5698], ["Si", 0.0002, 0.3333, 0.5706], ["C", 0.1667, 0.5, 0.5558], ["C", 0.3333, 0.8333, 0.5558], ["C", 0.1667, 1.0, 0.5558], ["C", 0.3333, 0.3333, 0.5558], ["C", 0.5, 0.6667, 0.5558], ["C", 0.5, 0.1667, 0.5558], ["C", 0.6667, 0.5, 0.5558], ["C", 0.8333, 0.8333, 0.5558], ["C", 0.6667, 1.0, 0.5558], ["C", 0.8333, 0.3333, 0.5558], ["C", 0.0, 0.6667, 0.5558], ["C", 0.0, 0.1667, 0.5558], ["Si", 0.1667, 0.5, 0.5124], ["Si", 0.3333, 0.8333, 0.5124], ["Si", 0.1667, 1.0, 0.5124], ["Si", 0.3333, 0.3333, 0.5124], ["Si", 0.5, 0.6667, 0.5124], ["Si", 0.5, 0.1667, 0.5124], ["Si", 0.6667, 0.5, 0.5124], ["Si", 0.8333, 0.8333, 0.5124], ["Si", 0.6667, 1.0, 0.5124], ["Si", 0.8333, 0.3333, 0.5124], ["Si", 0.0, 0.6667, 0.5124], ["Si", 0.0, 0.1667, 0.5124], ["C", 0.1667, 0.6667, 0.4979], ["C", 0.3333, 0.0, 0.4979], ["C", 0.1667, 0.1667, 0.4979], ["C", 0.3333, 0.5, 0.4979], ["C", 0.5, 0.8333, 0.4979], ["C", 0.5, 0.3333, 0.4979], ["C", 0.6667, 0.6667, 0.4979], ["C", 0.8333, 0.0, 0.4979], ["C", 0.6667, 0.1667, 0.4979], ["C", 0.8333, 0.5, 0.4979], ["C", 0.0, 0.8333, 0.4979], ["C", 0.0, 0.3333, 0.4979], ["Si", 0.1667, 0.6667, 0.4547], ["Si", 0.3333, 0.0, 0.4547], ["Si", 0.1667, 0.1667, 0.4547], ["Si", 0.3333, 0.5, 0.4547], ["Si", 0.5, 0.8333, 0.4547], ["Si", 0.5, 0.3333, 0.4547], ["Si", 0.6667, 0.6667, 0.4547], ["Si", 0.8333, 0.0, 0.4547], ["Si", 0.6667, 0.1667, 0.4547], ["Si", 0.8333, 0.5, 0.4547], ["Si", 0.0, 0.8333, 0.4547], ["Si", 0.0, 0.3333, 0.4547], ["C", 1.0, 0.5, 0.4404], ["C", 0.1667, 0.8333, 0.4404], ["C", 0.0, 0.0, 0.4404], ["C", 0.1667, 0.3333, 0.4404], ["C", 0.3333, 0.6667, 0.4404], ["C", 0.3333, 0.1667, 0.4404], ["C", 0.5, 0.5, 0.4404], ["C", 0.6667, 0.8333, 0.4404], ["C", 0.5, 1.0, 0.4404], ["C", 0.6667, 0.3333, 0.4404], ["C", 0.8333, 0.6667, 0.4404], ["C", 0.8333, 0.1667, 0.4404], ["Si", 1.0, 0.5, 0.397], ["Si", 0.1667, 0.8333, 0.397], ["Si", 0.0, 0.0, 0.397], ["Si", 0.1667, 0.3333, 0.397], ["Si", 0.3333, 0.6667, 0.397], ["Si", 0.3333, 0.1667, 0.397], ["Si", 0.5, 0.5, 0.397], ["Si", 0.6667, 0.8333, 0.397], ["Si", 0.5, 1.0, 0.397], ["Si", 0.6667, 0.3333, 0.397], ["Si", 0.8333, 0.6667, 0.397], ["Si", 0.8333, 0.1667, 0.397], ["C", 0.1667, 0.6667, 0.3826], ["C", 0.3333, 0.0, 0.3826], ["C", 0.1667, 0.1667, 0.3826], ["C", 0.3333, 0.5, 0.3826], ["C", 0.5, 0.8333, 0.3826], ["C", 0.5, 0.3333, 0.3826], ["C", 0.6667, 0.6667, 0.3826], ["C", 0.8333, 0.0, 0.3826], ["C", 0.6667, 0.1667, 0.3826], ["C", 0.8333, 0.5, 0.3826], ["C", 0.0, 0.8333, 0.3826], ["C", 0.0, 0.3333, 0.3826], ["H", 0.1667, 0.6667, 0.3581], ["H", 0.3333, 0.0, 0.3581], ["H", 0.1667, 0.1667, 0.3581], ["H", 0.3333, 0.5, 0.3581], ["H", 0.5, 0.8333, 0.3581], ["H", 0.5, 0.3333, 0.3581], ["H", 0.6667, 0.6667, 0.3581], ["H", 0.8333, 0.0, 0.3581], ["H", 0.6667, 0.1667, 0.3581], ["H", 0.8333, 0.5, 0.3581], ["H", 0.0, 0.8333, 0.3581], ["H", 0.0, 0.3333, 0.3581], ["Si", 0.0011, 0.5046, 0.9991], ["Si", 0.1726, 0.8372, 0.0007], ["Si", 0.004, 0.0058, 0.999], ["Si", 0.1696, 0.3318, 0.0006], ["Si", 0.3344, 0.6667, 0.0003], ["Si", 0.336, 0.1726, 0.9979], ["Si", 0.5044, 0.5057, 0.9995], ["Si", 0.6719, 0.8385, 0.9985], ["Si", 0.5069, 0.009, 0.0017], ["Si", 0.672, 0.3404, 0.9987], ["Si", 0.8376, 0.6724, 0.9979], ["Si", 0.8347, 0.1701, 0.9996], ["C", 0.1688, 0.6686, 0.0147], ["C", 0.3382, 0.0066, 0.0141], ["C", 0.1697, 0.1679, 0.0144], ["C", 0.3357, 0.5009, 0.0142], ["C", 0.5035, 0.8371, 0.0133], ["C", 0.5032, 0.3376, 0.0132], ["C", 0.6706, 0.6721, 0.0134], ["C", 0.8359, 0.004, 0.0136], ["C", 0.6718, 0.1737, 0.0144], ["C", 0.836, 0.5056, 0.0138], ["C", 0.0036, 0.8379, 0.0136], ["C", 0.0024, 0.3359, 0.0134], ["Si", 0.1666, 0.6667, 0.0578], ["Si", 0.3341, 0.0016, 0.0576], ["Si", 0.1673, 0.1666, 0.0576], ["Si", 0.3336, 0.4999, 0.0577], ["Si", 0.5007, 0.8338, 0.0574], ["Si", 0.5006, 0.3341, 0.057], ["Si", 0.6676, 0.6677, 0.0572], ["Si", 0.8337, 0.0005, 0.0573], ["Si", 0.6678, 0.1682, 0.0578], ["Si", 0.8337, 0.5013, 0.0572], ["Si", 0.0002, 0.8338, 0.0572], ["Si", 0.0002, 0.3336, 0.0574], ["C", 0.1667, 0.5, 0.072], ["C", 0.3333, 0.8333, 0.072], ["C", 0.1667, 1.0, 0.072], ["C", 0.3333, 0.3333, 0.072], ["C", 0.5, 0.6667, 0.072], ["C", 0.5, 0.1667, 0.072], ["C", 0.6667, 0.5, 0.072], ["C", 0.8333, 0.8333, 0.072], ["C", 0.6667, 1.0, 0.072], ["C", 0.8333, 0.3333, 0.072], ["C", 0.0, 0.6667, 0.072], ["C", 0.0, 0.1667, 0.072], ["Si", 0.1667, 0.5, 0.1154], ["Si", 0.3333, 0.8333, 0.1154], ["Si", 0.1667, 1.0, 0.1154], ["Si", 0.3333, 0.3333, 0.1154], ["Si", 0.5, 0.6667, 0.1154], ["Si", 0.5, 0.1667, 0.1154], ["Si", 0.6667, 0.5, 0.1154], ["Si", 0.8333, 0.8333, 0.1154], ["Si", 0.6667, 1.0, 0.1154], ["Si", 0.8333, 0.3333, 0.1154], ["Si", 0.0, 0.6667, 0.1154], ["Si", 0.0, 0.1667, 0.1154], ["C", 0.1667, 0.6667, 0.1298], ["C", 0.3333, 0.0, 0.1298], ["C", 0.1667, 0.1667, 0.1298], ["C", 0.3333, 0.5, 0.1298], ["C", 0.5, 0.8333, 0.1298], ["C", 0.5, 0.3333, 0.1298], ["C", 0.6667, 0.6667, 0.1298], ["C", 0.8333, 0.0, 0.1298], ["C", 0.6667, 0.1667, 0.1298], ["C", 0.8333, 0.5, 0.1298], ["C", 0.0, 0.8333, 0.1298], ["C", 0.0, 0.3333, 0.1298], ["Si", 0.1667, 0.6667, 0.173], ["Si", 0.3333, 0.0, 0.173], ["Si", 0.1667, 0.1667, 0.173], ["Si", 0.3333, 0.5, 0.173], ["Si", 0.5, 0.8333, 0.173], ["Si", 0.5, 0.3333, 0.173], ["Si", 0.6667, 0.6667, 0.173], ["Si", 0.8333, 0.0, 0.173], ["Si", 0.6667, 0.1667, 0.173], ["Si", 0.8333, 0.5, 0.173], ["Si", 0.0, 0.8333, 0.173], ["Si", 0.0, 0.3333, 0.173], ["C", 1.0, 0.5, 0.1873], ["C", 0.1667, 0.8333, 0.1873], ["C", 0.0, 0.0, 0.1873], ["C", 0.1667, 0.3333, 0.1873], ["C", 0.3333, 0.6667, 0.1873], ["C", 0.3333, 0.1667, 0.1873], ["C", 0.5, 0.5, 0.1873], ["C", 0.6667, 0.8333, 0.1873], ["C", 0.5, 1.0, 0.1873], ["C", 0.6667, 0.3333, 0.1873], ["C", 0.8333, 0.6667, 0.1873], ["C", 0.8333, 0.1667, 0.1873], ["Si", 1.0, 0.5, 0.2307], ["Si", 0.1667, 0.8333, 0.2307], ["Si", 0.0, 0.0, 0.2307], ["Si", 0.1667, 0.3333, 0.2307], ["Si", 0.3333, 0.6667, 0.2307], ["Si", 0.3333, 0.1667, 0.2307], ["Si", 0.5, 0.5, 0.2307], ["Si", 0.6667, 0.8333, 0.2307], ["Si", 0.5, 1.0, 0.2307], ["Si", 0.6667, 0.3333, 0.2307], ["Si", 0.8333, 0.6667, 0.2307], ["Si", 0.8333, 0.1667, 0.2307], ["C", 0.1667, 0.6667, 0.2452], ["C", 0.3333, 0.0, 0.2452], ["C", 0.1667, 0.1667, 0.2452], ["C", 0.3333, 0.5, 0.2452], ["C", 0.5, 0.8333, 0.2452], ["C", 0.5, 0.3333, 0.2452], ["C", 0.6667, 0.6667, 0.2452], ["C", 0.8333, 0.0, 0.2452], ["C", 0.6667, 0.1667, 0.2452], ["C", 0.8333, 0.5, 0.2452], ["C", 0.0, 0.8333, 0.2452], ["C", 0.0, 0.3333, 0.2452], ["H", 0.1667, 0.6667, 0.2697], ["H", 0.3333, 0.0, 0.2697], ["H", 0.1667, 0.1667, 0.2697], ["H", 0.3333, 0.5, 0.2697], ["H", 0.5, 0.8333, 0.2697], ["H", 0.5, 0.3333, 0.2697], ["H", 0.6667, 0.6667, 0.2697], ["H", 0.8333, 0.0, 0.2697], ["H", 0.6667, 0.1667, 0.2697], ["H", 0.8333, 0.5, 0.2697], ["H", 0.0, 0.8333, 0.2697], ["H", 0.0, 0.3333, 0.2697], ["O", 0.3284, 0.6727, 0.6654], ["Hf", 0.9666, 0.8505, 0.8691], ["N", 0.6611, 0.8297, 0.6691], ["Hf", 0.3496, 0.3498, 0.6967], ["O", 0.5489, 0.6989, 0.7885], ["Hf", 0.1098, 0.4382, 0.7008], ["O", 0.8412, 0.689, 0.8425], ["O", 0.9281, 0.3165, 0.7223], ["N", 0.6637, 0.5053, 0.9079], ["O", 0.833, 0.8468, 0.9065], ["O", 0.5139, 0.4672, 0.7307], ["O", 0.3869, 0.9425, 0.7219], ["Hf", 0.8919, 0.7587, 0.7562], ["O", 0.1446, 0.6315, 0.7161], ["O", 0.1469, 0.8477, 0.6655], ["O", 0.4263, 0.1767, 0.8453], ["Hf", 0.3406, 0.4987, 0.8715], ["Hf", 0.1376, 0.0083, 0.6977], ["O", 0.5092, 0.1891, 0.9041], ["O", 0.6627, 0.0036, 0.7167], ["N", 0.33, 0.6597, 0.9605], ["Mg", 0.8377, 0.2794, 0.7655], ["N", 0.8107, 0.585, 0.7221], ["O", 0.496, 0.4954, 0.8453], ["O", 0.2324, 0.384, 0.7862], ["Mg", 0.6603, 0.658, 0.8218], ["O", 0.0, 0.6924, 0.9017], ["O", 0.7507, 0.5982, 0.7848], ["Hf", 0.3216, 0.0258, 0.8797], ["O", 0.5034, 0.9717, 0.8425], ["O", 0.6766, 0.8517, 0.8414], ["N", 0.0766, 0.8403, 0.7254], ["O", 0.6395, 0.3008, 0.6644], ["Mg", 0.8655, 0.54, 0.8183], ["Mg", 0.6451, 0.8678, 0.7525], ["Hf", 0.4737, 0.1325, 0.6928], ["N", 0.0063, 0.016, 0.9592], ["O", 0.1715, 0.326, 0.9621], ["O", 0.8297, 0.6714, 0.6652], ["Mg", 0.4978, 0.3428, 0.939], ["N", 0.8412, 0.6787, 0.958], ["Hf", 0.8297, 0.0056, 0.6968], ["Mg", 0.1893, 0.1881, 0.929], ["O", 0.6818, 0.8442, 0.96], ["N", 0.4957, 0.6689, 0.8981], ["O", 0.9804, 0.4879, 0.6672], ["O", 0.5072, 0.4949, 0.6665], ["Hf", 0.1517, 0.9515, 0.8068], ["O", 0.9856, 0.963, 0.7798], ["Hf", 0.855, 0.0245, 0.9318], ["Hf", 0.5503, 0.3758, 0.8723], ["Hf", 0.3969, 0.5539, 0.7602], ["O", 0.8286, 0.1657, 0.6656], ["O", 0.8182, 0.1582, 0.9609], ["Mg", 0.6684, 0.4357, 0.7533], ["O", 0.9618, 0.4549, 0.7892], ["O", 0.0003, 0.0016, 0.8369], ["O", 0.3516, 0.3405, 0.8976], ["Hf", 0.8377, 0.03, 0.817], ["O", 0.9977, 0.1944, 0.9053], ["N", 0.1628, 0.8642, 0.8489], ["N", 0.1844, 0.3446, 0.6687], ["N", 0.6764, 0.3397, 0.959], ["Hf", 0.6425, 0.6657, 0.929], ["N", 0.1886, 0.8456, 0.9614], ["O", 0.9435, 0.1821, 0.7823], ["N", 0.3485, 0.9408, 0.7866], ["O", 0.2313, 0.3876, 0.729], ["O", 0.9884, 0.9972, 0.6646], ["Hf", 0.845, 0.5192, 0.9309], ["O", 0.1408, 0.358, 0.8467], ["Hf", 0.986, 0.6662, 0.6955], ["O", 0.0357, 0.1036, 0.7196], ["O", 0.4886, 0.9938, 0.6626], ["Hf", 0.356, 0.8432, 0.9423], ["Hf", 0.9664, 0.3177, 0.8733], ["O", 0.6586, 0.9795, 0.7896], ["Hf", 0.1669, 0.6912, 0.87], ["N", 0.9998, 0.5026, 0.9597], ["Hf", 0.0359, 0.8586, 0.9375], ["Hf", 0.4805, 0.8289, 0.6939], ["Hf", 0.6103, 0.1819, 0.8262], ["Hf", 0.2186, 0.7814, 0.7531], ["O", 0.1579, 0.5066, 0.8961], ["N", 0.3472, 0.8531, 0.8961], ["N", 0.2823, 0.6549, 0.7765], ["Hf", 0.6652, 0.1832, 0.9309], ["O", 0.8304, 0.3375, 0.9048], ["O", 0.8146, 0.1789, 0.8412], ["N", 0.7895, 0.8354, 0.7274], ["O", 0.2672, 0.1429, 0.7818], ["O", 0.6181, 0.2473, 0.7232], ["Mg", 0.7854, 0.3, 0.6928], ["Hf", 0.4322, 0.1225, 0.7607], ["Hf", 0.1592, 0.4855, 0.9419], ["O", 0.3282, 0.1668, 0.6634], ["O", 0.334, 0.1861, 0.9605], ["Hf", 0.1424, 0.4902, 0.8098], ["O", 0.7042, 0.377, 0.845], ["N", 0.1463, 0.003, 0.9017], ["Hf", 0.6616, 0.6529, 0.702], ["N", 0.4847, 0.6922, 0.7235], ["N", 0.3262, 0.1642, 0.7192], ["N", 0.3206, 0.6659, 0.8422], ["O", 0.0108, 0.5126, 0.8474], ["O", 0.5108, 0.5138, 0.9614], ["Hf", 0.1144, 0.1869, 0.763], ["O", 0.675, 0.0128, 0.9065], ["Hf", 0.5432, 0.8552, 0.8769], ["O", 0.0606, 0.761, 0.7841], ["O", 0.5176, 0.0189, 0.9625], ["N", 0.6218, 0.2517, 0.7826], ["Hf", 0.4466, 0.8169, 0.8073]]}, "structure_after_r2scan": {"lattice_angstrom": [[9.228, 5.328, 0.0], [-9.228, 5.328, 0.0], [0.0, 0.0, 43.655]], "sites_fractional": [["Si", 0.994, 0.4945, 0.6283], ["Si", 0.1611, 0.8342, 0.6279], ["Si", 0.9951, 0.9976, 0.627], ["Si", 0.1684, 0.3332, 0.6299], ["Si", 0.3293, 0.6647, 0.6283], ["Si", 0.3295, 0.1651, 0.6256], ["Si", 0.4989, 0.4992, 0.628], ["Si", 0.6641, 0.8304, 0.6298], ["Si", 0.497, 0.9963, 0.6253], ["Si", 0.659, 0.3256, 0.6275], ["Si", 0.8294, 0.6658, 0.6277], ["Si", 0.8307, 0.1638, 0.628], ["C", 0.1611, 0.6648, 0.6148], ["C", 0.3297, 0.9979, 0.6129], ["C", 0.163, 0.1649, 0.6134], ["C", 0.3326, 0.4997, 0.6139], ["C", 0.4975, 0.8297, 0.6134], ["C", 0.4969, 0.3322, 0.6131], ["C", 0.6641, 0.6651, 0.6138], ["C", 0.8293, 0.9974, 0.6136], ["C", 0.6649, 0.1639, 0.6127], ["C", 0.8283, 0.4962, 0.6145], ["C", 0.9957, 0.8315, 0.6129], ["C", 0.9992, 0.3316, 0.6145], ["Si", 0.1654, 0.6661, 0.5706], ["Si", 0.3322, 0.9992, 0.5697], ["Si", 0.1658, 0.1667, 0.5701], ["Si", 0.3333, 0.5, 0.5705], ["Si", 0.5001, 0.8323, 0.5702], ["Si", 0.4996, 0.3335, 0.5699], ["Si", 0.666, 0.6667, 0.5704], ["Si", 0.8322, 0.9992, 0.5703], ["Si", 0.6668, 0.1663, 0.5698], ["Si", 0.8324, 0.4991, 0.5705], ["Si", 0.9991, 0.8329, 0.5699], ["Si", 0.0003, 0.3331, 0.5707], ["C", 0.1667, 0.5, 0.5558], ["C", 0.3333, 0.8333, 0.5558], ["C", 0.1667, 1.0, 0.5558], ["C", 0.3333, 0.3333, 0.5558], ["C", 0.5, 0.6667, 0.5558], ["C", 0.5, 0.1667, 0.5558], ["C", 0.6667, 0.5, 0.5558], ["C", 0.8333, 0.8333, 0.5558], ["C", 0.6667, 1.0, 0.5558], ["C", 0.8333, 0.3333, 0.5558], ["C", 0.0, 0.6667, 0.5558], ["C", 0.0, 0.1667, 0.5558], ["Si", 0.1667, 0.5, 0.5124], ["Si", 0.3333, 0.8333, 0.5124], ["Si", 0.1667, 1.0, 0.5124], ["Si", 0.3333, 0.3333, 0.5124], ["Si", 0.5, 0.6667, 0.5124], ["Si", 0.5, 0.1667, 0.5124], ["Si", 0.6667, 0.5, 0.5124], ["Si", 0.8333, 0.8333, 0.5124], ["Si", 0.6667, 1.0, 0.5124], ["Si", 0.8333, 0.3333, 0.5124], ["Si", 0.0, 0.6667, 0.5124], ["Si", 0.0, 0.1667, 0.5124], ["C", 0.1667, 0.6667, 0.4979], ["C", 0.3333, 0.0, 0.4979], ["C", 0.1667, 0.1667, 0.4979], ["C", 0.3333, 0.5, 0.4979], ["C", 0.5, 0.8333, 0.4979], ["C", 0.5, 0.3333, 0.4979], ["C", 0.6667, 0.6667, 0.4979], ["C", 0.8333, 0.0, 0.4979], ["C", 0.6667, 0.1667, 0.4979], ["C", 0.8333, 0.5, 0.4979], ["C", 0.0, 0.8333, 0.4979], ["C", 0.0, 0.3333, 0.4979], ["Si", 0.1667, 0.6667, 0.4547], ["Si", 0.3333, 0.0, 0.4547], ["Si", 0.1667, 0.1667, 0.4547], ["Si", 0.3333, 0.5, 0.4547], ["Si", 0.5, 0.8333, 0.4547], ["Si", 0.5, 0.3333, 0.4547], ["Si", 0.6667, 0.6667, 0.4547], ["Si", 0.8333, 0.0, 0.4547], ["Si", 0.6667, 0.1667, 0.4547], ["Si", 0.8333, 0.5, 0.4547], ["Si", 0.0, 0.8333, 0.4547], ["Si", 0.0, 0.3333, 0.4547], ["C", 1.0, 0.5, 0.4404], ["C", 0.1667, 0.8333, 0.4404], ["C", 0.0, 0.0, 0.4404], ["C", 0.1667, 0.3333, 0.4404], ["C", 0.3333, 0.6667, 0.4404], ["C", 0.3333, 0.1667, 0.4404], ["C", 0.5, 0.5, 0.4404], ["C", 0.6667, 0.8333, 0.4404], ["C", 0.5, 1.0, 0.4404], ["C", 0.6667, 0.3333, 0.4404], ["C", 0.8333, 0.6667, 0.4404], ["C", 0.8333, 0.1667, 0.4404], ["Si", 1.0, 0.5, 0.397], ["Si", 0.1667, 0.8333, 0.397], ["Si", 0.0, 0.0, 0.397], ["Si", 0.1667, 0.3333, 0.397], ["Si", 0.3333, 0.6667, 0.397], ["Si", 0.3333, 0.1667, 0.397], ["Si", 0.5, 0.5, 0.397], ["Si", 0.6667, 0.8333, 0.397], ["Si", 0.5, 1.0, 0.397], ["Si", 0.6667, 0.3333, 0.397], ["Si", 0.8333, 0.6667, 0.397], ["Si", 0.8333, 0.1667, 0.397], ["C", 0.1667, 0.6667, 0.3826], ["C", 0.3333, 0.0, 0.3826], ["C", 0.1667, 0.1667, 0.3826], ["C", 0.3333, 0.5, 0.3826], ["C", 0.5, 0.8333, 0.3826], ["C", 0.5, 0.3333, 0.3826], ["C", 0.6667, 0.6667, 0.3826], ["C", 0.8333, 0.0, 0.3826], ["C", 0.6667, 0.1667, 0.3826], ["C", 0.8333, 0.5, 0.3826], ["C", 0.0, 0.8333, 0.3826], ["C", 0.0, 0.3333, 0.3826], ["H", 0.1667, 0.6667, 0.3581], ["H", 0.3333, 0.0, 0.3581], ["H", 0.1667, 0.1667, 0.3581], ["H", 0.3333, 0.5, 0.3581], ["H", 0.5, 0.8333, 0.3581], ["H", 0.5, 0.3333, 0.3581], ["H", 0.6667, 0.6667, 0.3581], ["H", 0.8333, 0.0, 0.3581], ["H", 0.6667, 0.1667, 0.3581], ["H", 0.8333, 0.5, 0.3581], ["H", 0.0, 0.8333, 0.3581], ["H", 0.0, 0.3333, 0.3581], ["Si", 0.0008, 0.5016, 0.9994], ["Si", 0.1733, 0.8351, 0.0008], ["Si", 0.0036, 0.0034, 0.9992], ["Si", 0.169, 0.3296, 0.0011], ["Si", 0.3326, 0.6634, 0.0005], ["Si", 0.3353, 0.1707, 0.9985], ["Si", 0.5038, 0.503, 0.9997], ["Si", 0.6709, 0.8353, 0.9988], ["Si", 0.5058, 0.0065, 0.0018], ["Si", 0.6713, 0.3371, 0.9988], ["Si", 0.8371, 0.6691, 0.998], ["Si", 0.8337, 0.1668, 0.9999], ["C", 0.1682, 0.6665, 0.0151], ["C", 0.338, 0.0051, 0.0144], ["C", 0.169, 0.1659, 0.0148], ["C", 0.3355, 0.4988, 0.0145], ["C", 0.5025, 0.8347, 0.0133], ["C", 0.5031, 0.3356, 0.0135], ["C", 0.67, 0.6696, 0.0136], ["C", 0.8353, 0.0013, 0.0139], ["C", 0.6711, 0.1708, 0.0147], ["C", 0.8355, 0.5028, 0.014], ["C", 0.0036, 0.8355, 0.0135], ["C", 0.0016, 0.3331, 0.0137], ["Si", 0.1664, 0.6663, 0.0577], ["Si", 0.334, 0.0013, 0.0576], ["Si", 0.167, 0.1662, 0.0577], ["Si", 0.3337, 0.4996, 0.0577], ["Si", 0.5004, 0.8332, 0.0574], ["Si", 0.5006, 0.3336, 0.0571], ["Si", 0.6676, 0.6671, 0.0571], ["Si", 0.8336, 1.0, 0.0573], ["Si", 0.6676, 0.1677, 0.0578], ["Si", 0.8336, 0.5007, 0.0572], ["Si", 0.0003, 0.8333, 0.0571], ["Si", 0.9999, 0.333, 0.0574], ["C", 0.1667, 0.5, 0.072], ["C", 0.3333, 0.8333, 0.072], ["C", 0.1667, 1.0, 0.072], ["C", 0.3333, 0.3333, 0.072], ["C", 0.5, 0.6667, 0.072], ["C", 0.5, 0.1667, 0.072], ["C", 0.6667, 0.5, 0.072], ["C", 0.8333, 0.8333, 0.072], ["C", 0.6667, 1.0, 0.072], ["C", 0.8333, 0.3333, 0.072], ["C", 0.0, 0.6667, 0.072], ["C", 0.0, 0.1667, 0.072], ["Si", 0.1667, 0.5, 0.1154], ["Si", 0.3333, 0.8333, 0.1154], ["Si", 0.1667, 1.0, 0.1154], ["Si", 0.3333, 0.3333, 0.1154], ["Si", 0.5, 0.6667, 0.1154], ["Si", 0.5, 0.1667, 0.1154], ["Si", 0.6667, 0.5, 0.1154], ["Si", 0.8333, 0.8333, 0.1154], ["Si", 0.6667, 1.0, 0.1154], ["Si", 0.8333, 0.3333, 0.1154], ["Si", 0.0, 0.6667, 0.1154], ["Si", 0.0, 0.1667, 0.1154], ["C", 0.1667, 0.6667, 0.1298], ["C", 0.3333, 0.0, 0.1298], ["C", 0.1667, 0.1667, 0.1298], ["C", 0.3333, 0.5, 0.1298], ["C", 0.5, 0.8333, 0.1298], ["C", 0.5, 0.3333, 0.1298], ["C", 0.6667, 0.6667, 0.1298], ["C", 0.8333, 0.0, 0.1298], ["C", 0.6667, 0.1667, 0.1298], ["C", 0.8333, 0.5, 0.1298], ["C", 0.0, 0.8333, 0.1298], ["C", 0.0, 0.3333, 0.1298], ["Si", 0.1667, 0.6667, 0.173], ["Si", 0.3333, 0.0, 0.173], ["Si", 0.1667, 0.1667, 0.173], ["Si", 0.3333, 0.5, 0.173], ["Si", 0.5, 0.8333, 0.173], ["Si", 0.5, 0.3333, 0.173], ["Si", 0.6667, 0.6667, 0.173], ["Si", 0.8333, 0.0, 0.173], ["Si", 0.6667, 0.1667, 0.173], ["Si", 0.8333, 0.5, 0.173], ["Si", 0.0, 0.8333, 0.173], ["Si", 0.0, 0.3333, 0.173], ["C", 1.0, 0.5, 0.1873], ["C", 0.1667, 0.8333, 0.1873], ["C", 0.0, 0.0, 0.1873], ["C", 0.1667, 0.3333, 0.1873], ["C", 0.3333, 0.6667, 0.1873], ["C", 0.3333, 0.1667, 0.1873], ["C", 0.5, 0.5, 0.1873], ["C", 0.6667, 0.8333, 0.1873], ["C", 0.5, 1.0, 0.1873], ["C", 0.6667, 0.3333, 0.1873], ["C", 0.8333, 0.6667, 0.1873], ["C", 0.8333, 0.1667, 0.1873], ["Si", 1.0, 0.5, 0.2307], ["Si", 0.1667, 0.8333, 0.2307], ["Si", 0.0, 0.0, 0.2307], ["Si", 0.1667, 0.3333, 0.2307], ["Si", 0.3333, 0.6667, 0.2307], ["Si", 0.3333, 0.1667, 0.2307], ["Si", 0.5, 0.5, 0.2307], ["Si", 0.6667, 0.8333, 0.2307], ["Si", 0.5, 1.0, 0.2307], ["Si", 0.6667, 0.3333, 0.2307], ["Si", 0.8333, 0.6667, 0.2307], ["Si", 0.8333, 0.1667, 0.2307], ["C", 0.1667, 0.6667, 0.2452], ["C", 0.3333, 0.0, 0.2452], ["C", 0.1667, 0.1667, 0.2452], ["C", 0.3333, 0.5, 0.2452], ["C", 0.5, 0.8333, 0.2452], ["C", 0.5, 0.3333, 0.2452], ["C", 0.6667, 0.6667, 0.2452], ["C", 0.8333, 0.0, 0.2452], ["C", 0.6667, 0.1667, 0.2452], ["C", 0.8333, 0.5, 0.2452], ["C", 0.0, 0.8333, 0.2452], ["C", 0.0, 0.3333, 0.2452], ["H", 0.1667, 0.6667, 0.2697], ["H", 0.3333, 0.0, 0.2697], ["H", 0.1667, 0.1667, 0.2697], ["H", 0.3333, 0.5, 0.2697], ["H", 0.5, 0.8333, 0.2697], ["H", 0.5, 0.3333, 0.2697], ["H", 0.6667, 0.6667, 0.2697], ["H", 0.8333, 0.0, 0.2697], ["H", 0.6667, 0.1667, 0.2697], ["H", 0.8333, 0.5, 0.2697], ["H", 0.0, 0.8333, 0.2697], ["H", 0.0, 0.3333, 0.2697], ["O", 0.3272, 0.6701, 0.6656], ["Hf", 0.9641, 0.8436, 0.8695], ["N", 0.6638, 0.8278, 0.6696], ["Hf", 0.352, 0.3476, 0.6967], ["O", 0.5482, 0.6914, 0.7887], ["Hf", 0.1102, 0.4328, 0.7005], ["O", 0.8394, 0.6792, 0.8436], ["O", 0.9288, 0.3059, 0.7218], ["N", 0.6633, 0.5002, 0.9085], ["O", 0.834, 0.8425, 0.9073], ["O", 0.5166, 0.4653, 0.7302], ["O", 0.3897, 0.9385, 0.7223], ["Hf", 0.8933, 0.7534, 0.7561], ["O", 0.1406, 0.6225, 0.7171], ["O", 0.1476, 0.8453, 0.6657], ["O", 0.4302, 0.173, 0.8455], ["Hf", 0.3422, 0.4922, 0.8714], ["Hf", 0.1394, 0.0051, 0.6977], ["O", 0.5072, 0.1846, 0.9047], ["O", 0.6649, 1.0, 0.717], ["N", 0.3244, 0.6529, 0.9609], ["Mg", 0.8376, 0.2723, 0.7649], ["N", 0.8147, 0.5814, 0.7224], ["O", 0.4991, 0.491, 0.846], ["O", 0.2338, 0.3782, 0.7863], ["Mg", 0.6615, 0.6519, 0.8217], ["O", 0.001, 0.6871, 0.9022], ["O", 0.7532, 0.593, 0.7853], ["Hf", 0.3206, 0.0215, 0.8796], ["O", 0.504, 0.9663, 0.8427], ["O", 0.6776, 0.8452, 0.8416], ["N", 0.0802, 0.8375, 0.7259], ["O", 0.6409, 0.2998, 0.6649], ["Mg", 0.8642, 0.5323, 0.8181], ["Mg", 0.6455, 0.8629, 0.7521], ["Hf", 0.4775, 0.13, 0.6933], ["N", 0.0057, 0.0112, 0.9596], ["O", 0.1699, 0.3236, 0.9629], ["O", 0.8308, 0.6694, 0.6655], ["Mg", 0.4956, 0.3375, 0.9388], ["N", 0.8419, 0.6738, 0.9582], ["Hf", 0.833, 0.0056, 0.6969], ["Mg", 0.1885, 0.1834, 0.9291], ["O", 0.6814, 0.839, 0.9605], ["N", 0.4915, 0.6642, 0.8992], ["O", 0.9814, 0.4847, 0.6673], ["O", 0.5071, 0.4949, 0.6664], ["Hf", 0.1519, 0.9439, 0.8069], ["O", 0.9839, 0.9574, 0.7809], ["Hf", 0.8551, 0.0211, 0.932], ["Hf", 0.5552, 0.3717, 0.8722], ["Hf", 0.3969, 0.5506, 0.76], ["O", 0.8284, 0.1629, 0.6657], ["O", 0.8163, 0.152, 0.9615], ["Mg", 0.6697, 0.4314, 0.753], ["O", 0.9602, 0.4465, 0.7894], ["O", 0.9984, 0.9954, 0.8381], ["O", 0.3515, 0.3369, 0.8986], ["Hf", 0.8391, 0.0225, 0.8167], ["O", 0.9984, 0.1937, 0.9063], ["N", 0.162, 0.8597, 0.8492], ["N", 0.186, 0.3406, 0.6688], ["N", 0.6754, 0.3339, 0.9593], ["Hf", 0.6413, 0.6611, 0.9292], ["N", 0.193, 0.843, 0.9616], ["O", 0.9455, 0.1785, 0.7828], ["N", 0.3497, 0.9366, 0.787], ["O", 0.2317, 0.3837, 0.729], ["O", 0.9897, 0.9959, 0.6648], ["Hf", 0.8456, 0.5158, 0.9309], ["O", 0.1418, 0.3528, 0.847], ["Hf", 0.9899, 0.6644, 0.6954], ["O", 0.0367, 0.0978, 0.7203], ["O", 0.4895, 0.9915, 0.6629], ["Hf", 0.359, 0.8388, 0.9421], ["Hf", 0.9664, 0.3138, 0.8731], ["O", 0.6593, 0.9731, 0.7897], ["Hf", 0.1666, 0.6861, 0.8699], ["N", 0.0002, 0.497, 0.9601], ["Hf", 0.0389, 0.8553, 0.9379], ["Hf", 0.4832, 0.8254, 0.6935], ["Hf", 0.6103, 0.1749, 0.826], ["Hf", 0.2209, 0.7765, 0.7531], ["O", 0.157, 0.5035, 0.8961], ["N", 0.3457, 0.8495, 0.8962], ["N", 0.2826, 0.6497, 0.7774], ["Hf", 0.6639, 0.1788, 0.9309], ["O", 0.8313, 0.3322, 0.9054], ["O", 0.8157, 0.1696, 0.8418], ["N", 0.7909, 0.8308, 0.7273], ["O", 0.2669, 0.1372, 0.7825], ["O", 0.6229, 0.2444, 0.7236], ["Mg", 0.7883, 0.2995, 0.6924], ["Hf", 0.4318, 0.1181, 0.761], ["Hf", 0.1568, 0.4785, 0.9414], ["O", 0.3304, 0.1657, 0.664], ["O", 0.3331, 0.184, 0.9612], ["Hf", 0.1417, 0.4827, 0.8095], ["O", 0.7082, 0.368, 0.8456], ["N", 0.1466, 0.9975, 0.9023], ["Hf", 0.6664, 0.6493, 0.7015], ["N", 0.4838, 0.6896, 0.7237], ["N", 0.3288, 0.161, 0.7197], ["N", 0.3239, 0.6614, 0.8428], ["O", 0.0116, 0.5076, 0.8472], ["O", 0.5114, 0.5104, 0.9618], ["Hf", 0.1156, 0.1817, 0.7634], ["O", 0.6687, 0.0017, 0.908], ["Hf", 0.5424, 0.8488, 0.8767], ["O", 0.0626, 0.755, 0.7841], ["O", 0.5159, 0.0147, 0.963], ["N", 0.6209, 0.2479, 0.7829], ["Hf", 0.4477, 0.811, 0.8075]]}, "definitions": "The barrier for holes is the channel's valence edge less the insulator's, and that for electrons is the insulator's conduction edge less the channel's. By our own rule, the glass's valence edge passes over one filled level for every 20 anions, which in oxides usually puts it 0.2 to 0.7 eV under the highest, and with nitrogen can put it further. Its conduction edge passes over up to as many empty levels that are spread over fewer than ten atoms.", "run_times": ["r²SCAN and HSE06 on the channel's crystal (8 atoms): 8 s on 16 vCPUs (Intel Xeon).", "melt, quench and vibrations of the glass with PET-MAD, 6 runs (103 atoms): 2,665 to 5,043 s each on 4 vCPUs (AMD EPYC).", "r²SCAN relaxation of the glass in the DFT code, 6 runs (103 atoms): 160 to 564 s each on 16 vCPUs (AMD EPYC, Intel Xeon).", "levels of the glass in the DFT code, once with HSE06 and twice with dielectric-dependent PBE0, 6 runs (103 atoms): 505 to 885 s each on 16 vCPUs (AMD EPYC, Intel Xeon).", "melt and quench of the insulator on the channel with PET-MAD, 10 runs (281 atoms): 1,084 to 1,860 s each on 16 vCPUs (AMD EPYC).", "r²SCAN relaxation of the stack in the DFT code, 10 runs (377 atoms): 238 to 1,096 s each on 16 vCPUs (Intel Xeon)."]}